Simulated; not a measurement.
{"formula": "Tl5PaS4", "space_group": "C2/m", "property": "Bader charges", "method": {"name": "r²SCAN+rVV10, with Bader's analysis of the density", "program": "our DFT code", "known_error": "In our tests on over 100 crystals, our DFT code's and VASP's mean charges of an element differed by 0.01 e in the median, and by about 0.3 e at most, in perchlorates, where our DFT code's match a calculation with all the electrons."}, "notes": ["Sites are numbered by element in the order of the structure's list, and are given only where an element's atoms differ by 0.05 e or more.", "A Bader charge is not an oxidation state: in a salt it's usually smaller, and in an alloy it also counts how the atoms share the space.", "Our own script averages the atoms' charges, and gives any maximum of the density on a bond between two like atoms of a non-metal or metalloid to those atoms.", "Electrons between the atoms, as in an electride, count as an atom's unless the density has a maximum there.", "The values leave out spin–orbit coupling.", "The remaining notes are on the crystal's structure and ground state.", "Few compounds of Pa have been made, so a missing competing phase is likelier than usual.", "A partly filled 5f shell has several states in r²SCAN, and a calculation can end in one that is up to 0.1 eV per atom above the lowest, with another gap and another ranking of the magnetic orders.", "r²SCAN puts the filled 5f levels of protactinium too high and the empty ones too low, which can close a gap.", "r²SCAN+rVV10 can give a metal moments that are too large, or that the real one lacks, and can choose the wrong order."], "caution": "The crystal's structure or ground state is in some doubt; see the notes after the results.", "values": {"mean_charges_e": {"Tl": 0.43, "Pa": 2.21, "S": -1.09}, "charges_of_unlike_sites_e": {"Tl1": 0.36, "Tl2": 0.45, "Tl3": 0.44, "S1": -1.04, "S2": -1.13}, "mean_basin_volumes_Å3": {"Tl": 30.6, "Pa": 20.4, "S": 27.7}}, "structure": {"cell": {"a": 17.859, "b": 4.12, "c": 8.405, "beta": 113.32}, "sites": [["Tl", "2a", 0, 0, 0], ["Tl", "4i", 0.2919, 0, 0.1855], ["Tl", "4i", 0.3541, 0, 0.7311], ["Pa", "2c", 0, 0, 0.5], ["S", "4i", 0.1592, 0, 0.5438], ["S", "4i", 0.4664, 0, 0.2615]], "relaxed_in": "r²SCAN+rVV10", "starting_structure": "a calculated one from the Alexandria database"}, "ground_state": {"method": "r²SCAN+rVV10", "program": "our DFT code", "energy_above_hull_meV_per_atom": 73, "magnetic_order": "antiferromagnetic", "kind_of_order_is_decided_in_this_method": false}, "notes_on_the_results": {"notes": ["The remaining notes are on the crystal's structure and ground state.", "The crystal's relaxation moved far from the starting structure.", "The ground state's moments on protactinium are the spins alone, without the orbital moments that spin–orbit coupling brings. The real moments on protactinium, and their order, may be quite different, or they may vanish.", "The magnetic order is undecided, since the lowest states are too close to rank with confidence.", "Spin–orbit coupling takes the ground state's density of states at the Fermi level from 0.23 to 0.31 per eV per atom."]}, "run_times": {"this_property": ["Our DFT code, r²SCAN+rVV10 single point with Bader charges (20 atoms, 240 k-points, spin-polarised): 5.5 min on 16 vCPUs (Intel Xeon)."]}}